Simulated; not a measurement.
{"series": "Capture at the (-2/-3) level of W on a cation's site, in several hosts", "what_changes": "the host", "about": "These values are gathered from the members' own records, and the series may have further members that aren't given here. A pair of members is compared in the methods that have both. The methods disagree on it if two put it in opposite orders, each by more than any stated margin, and it's otherwise too close to tell if one is within that margin. Signs are counted likewise. A percentage is null where the mean size is within the margin. Agreement between methods doesn't show that they're right.", "quantities": [{"quantity": "the level above the valence band, in eV", "methods_and_checks": ["DFT, in supercells of 120 to 224 sites, with the screened hybrid HSE06, r²SCAN with 1/ε∞ of exact exchange (DD-r²SCAN), the middle-range hybrid HISS and plain r²SCAN. Each has its own band edges and its own curves, along the line between the two charges' minima. A small v is a vacancy. HSE06's levels passed their lab check, missing 55 measured ones, mostly in Si, Ge and GaN, by 0.13 eV on average (10% of the gap), while HISS's and r²SCAN's failed it. HSE06's differences within a host missed by 0.14 eV, nearly their own mean size, its only three in oxides were about 0.4 eV too shallow, and no gate oxide or silicon nitride was checked."], "members": [{"member": "W_Hf in Hf₀.₅Zr₀.₅O₂ in hafnia's polar orthorhombic form, with Hf and Zr in alternate (001) planes", "note": "-2 is never the stable charge.", "HSE06": 5.01, "DD-r²SCAN": 5.5, "HISS": 5.88, "r²SCAN": 4.13}, {"member": "W_Hf in polar orthorhombic HfO₂", "note": "-2 is never the stable charge.", "HSE06": 5.12, "DD-r²SCAN": 5.65, "HISS": 5.97, "r²SCAN": 4.26}, {"member": "W_Al in α-Al₂O₃", "note": "-2 is never the stable charge. -3 is never the stable charge. Its own record has further notes. ", "HSE06": 7.5, "DD-r²SCAN": 8.76, "HISS": 8.32, "r²SCAN": 6.73}], "agreement": {"margin": 0.03, "all methods": {"on_each_member's_sign": {"agree": 3, "disagree": 0}, "on_each_pair's_order": {"agree": 3, "disagree": 0}}, "DD-r²SCAN against HSE06": {"on_each_member's_sign": {"agree": 3, "disagree": 0}, "on_each_pair's_order": {"agree": 3, "disagree": 0}, "mean_difference": 0.76, "mean_absolute_difference_as_percent_of_the_mean_size": 12.9, "mean_absolute_difference_in_changes_between_members_as_percent_of_their_mean_size": 30.9}, "HISS against HSE06": {"on_each_member's_sign": {"agree": 3, "disagree": 0}, "on_each_pair's_order": {"agree": 3, "disagree": 0}, "mean_difference": 0.847, "mean_absolute_difference_as_percent_of_the_mean_size": 14.4, "mean_absolute_difference_in_changes_between_members_as_percent_of_their_mean_size": 2.0}, "r²SCAN against HSE06": {"on_each_member's_sign": {"agree": 3, "disagree": 0}, "on_each_pair's_order": {"agree": 3, "disagree": 0}, "mean_difference": -0.837, "mean_absolute_difference_as_percent_of_the_mean_size": 14.2, "mean_absolute_difference_in_changes_between_members_as_percent_of_their_mean_size": 4.4}}}, {"quantity": "the mean of the two charges' relaxation energies, in eV", "methods_and_checks": ["DFT, in supercells of 120 to 224 sites, with the screened hybrid HSE06, r²SCAN with 1/ε∞ of exact exchange (DD-r²SCAN), the middle-range hybrid HISS and plain r²SCAN. Each has its own band edges and its own curves, along the line between the two charges' minima. A small v is a vacancy. These missed their lab check: 20 in HSE06, mostly in GaN, were too large by 0.17 eV on average (53% of their mean), as an offset and not a factor, though changes within a host were good to 28%."], "members": [{"member": "W_Hf in Hf₀.₅Zr₀.₅O₂ in hafnia's polar orthorhombic form, with Hf and Zr in alternate (001) planes", "note": "-2 is never the stable charge. HSE06's, DD-r²SCAN's, HISS's and r²SCAN's rest on an extended curve.", "HSE06": 1.32, "DD-r²SCAN": 1.38, "HISS": 1.48, "r²SCAN": 1.15}, {"member": "W_Hf in polar orthorhombic HfO₂", "note": "-2 is never the stable charge.", "HSE06": 1.24, "DD-r²SCAN": 1.33, "HISS": 1.44, "r²SCAN": 1.13}, {"member": "W_Al in α-Al₂O₃", "note": "-2 is never the stable charge. -3 is never the stable charge. Its own record has further notes. ", "HSE06": 1.66, "DD-r²SCAN": 1.76, "HISS": 1.76, "r²SCAN": 1.61}], "agreement": {"margin": 0.03, "all methods": {"on_each_member's_sign": {"agree": 3, "disagree": 0}, "on_each_pair's_order": {"agree": 2, "disagree": 0}}, "DD-r²SCAN against HSE06": {"on_each_member's_sign": {"agree": 3, "disagree": 0}, "on_each_pair's_order": {"agree": 3, "disagree": 0}, "mean_difference": 0.0833, "mean_absolute_difference_as_percent_of_the_mean_size": 5.9, "mean_absolute_difference_in_changes_between_members_as_percent_of_their_mean_size": 9.5}, "HISS against HSE06": {"on_each_member's_sign": {"agree": 3, "disagree": 0}, "on_each_pair's_order": {"agree": 3, "disagree": 0}, "mean_difference": 0.153, "mean_absolute_difference_as_percent_of_the_mean_size": 10.9, "mean_absolute_difference_in_changes_between_members_as_percent_of_their_mean_size": 23.8}, "r²SCAN against HSE06": {"on_each_member's_sign": {"agree": 3, "disagree": 0}, "on_each_pair's_order": {"agree": 2, "disagree": 0}, "mean_absolute_difference_as_percent_of_the_mean_size": 7.8, "mean_absolute_difference_in_changes_between_members_as_percent_of_their_mean_size": 28.6}}}, {"quantity": "the classical barrier to capturing an electron, in eV, where the level is in the gap and the curves give one under 2.5", "methods_and_checks": ["DFT, in supercells of 120 to 224 sites, with the screened hybrid HSE06, r²SCAN with 1/ε∞ of exact exchange (DD-r²SCAN), the middle-range hybrid HISS and plain r²SCAN. Each has its own band edges and its own curves, along the line between the two charges' minima. A small v is a vacancy. These missed their lab check: half of 16 in HSE06 were 0.12 to 2.3 eV where the measured activation energy is under 0.09, so a high one doesn't show that the real capture is slow."], "members": [{"member": "W_Hf in Hf₀.₅Zr₀.₅O₂ in hafnia's polar orthorhombic form, with Hf and Zr in alternate (001) planes", "note": "-2 is never the stable charge. DD-r²SCAN's rests on an extended curve."}, {"member": "W_Hf in polar orthorhombic HfO₂", "note": "-2 is never the stable charge.", "HSE06": 0.02, "DD-r²SCAN": 0.0, "HISS": 0.07, "r²SCAN": 0.07}, {"member": "W_Al in α-Al₂O₃", "note": "-2 is never the stable charge. -3 is never the stable charge. Its own record has further notes. ", "DD-r²SCAN": 0.03}]}]}